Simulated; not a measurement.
{"fragment": "CH3C(O)NCH2", "formula": "C3H5NO", "face": "Ni(111)", "about": "Part of a network of reactions for the thermal atomic layer deposition of Ni on itself. The slab was cut from the crystal at rev-vdW-DF2's lattice (a = 3.497 Å), and is 6.1 Å thick, with its lowest 50% of atoms held. It's a magnet in rev-vdW-DF2, with up to 0.7 μB on an atom, and the learned potentials that proposed its structures take no spin. In rev-vdW-DF2's tests of this slab with Cl, CO and an adatom, a finer k-mesh than the energies' moved an energy of adsorption by up to 0.01 eV (0.8%), a wider cell (where the site was the same) by 0.007 eV (0.4%), and more held layers by 0.01 eV (0.6%), where the percentages are of those energies' mean size. r²SCAN+rVV10 makes the clean slab a stronger magnet than rev-vdW-DF2 does (0.81 μB an atom against 0.65), and can stand apart on it: counted from CH₄ and H₂, it puts a C atom 0.48 eV higher, against at most 0.13 on the pure metals without spin.", "method": "Plane-wave PAW DFT. rev-vdW-DF2 made the structures and vibrations, from starts that learned potentials proposed, and r²SCAN+rVV10, optB88-vdW and RPBE are single points on those structures. optB88-vdW is close kin to rev-vdW-DF2, so their agreement shows little, and RPBE has no dispersion, so it binds large fragments too weakly. A star marks what is adsorbed. Each fragment is alone in its cell on a clean face, where a film that grows is crowded and rough. Energies are electronic, with no zero-point energy unless they say so. The slab is Ni64, with its lowest 32 atoms held, in a cell of 0.85 nm² by 22.5 Å, with a dipole correction. Its k-mesh is 2×2 shifted for structures and 3×3 shifted for energies, which are extrapolated from a Gaussian smearing of 0.2 eV. Each energy had a search for lower electronic states. rev-vdW-DF2's also tested for a magnet, and the other methods have spin only where it found one. Free molecules and solids were relaxed in rev-vdW-DF2 too, in cells and meshes of their own, and each method has one cutoff for them and the slab. Atoms count as bonded within 1.22 times the sum of their covalent radii plus 0.1 Å, and hollows of different stacking aren't told apart. Wavenumbers are with the slab held still, so by the reduced mass the stretch of a bond to one of its atoms is too low, by up to about half where that atom is much the lighter.", "search": "The learned potential PET-MAD relaxed 112 starts, which were made by docking it at random sites. It then tried 96 changes to the lowest. Another learned potential relaxed 144 more starts. DFT relaxed 5 of the proposed structures.", "known_errors": ["Against 9 binding energies of H, O and small molecules on Ru, Rh and Ir, derived from measurements, the mean absolute error was 0.33 eV (29% of the mean size) in rev-vdW-DF2, 0.49 (43%) in r²SCAN+rVV10, 0.33 (29%) in optB88-vdW and 0.29 (25%) in RPBE. In rev-vdW-DF2, all of them were too strong. RPBE's error is mostly that of NH₃ and two alkanes, which it binds too weakly or not at all. In rev-vdW-DF2, 7 differences between them of over 0.2 eV (0.61 on average) were 25% off, and 100% had the right sign. So rev-vdW-DF2 missed our pass mark (0.2 eV and 25%, with differences under 50% off and 85% right in sign). Trends between faces are barely tested. No measured case had a halogen, a precursor or a large ligand, or was on Mo or a compound.", "A random 75 early fragments were searched again, about three times as hard and from another seed. In rev-vdW-DF2 that found a state over 0.1 eV lower (3% of a mean formation energy) in 6 of them, by at most 0.8 eV. The larger ones among them had had about 50 to 65 starts on PET-MAD, where later ones have 112."], "adsorption_energy_eV": {"reaction": "CH3C(O)NCH2(g) → CH3C(O)NCH2*", "rev-vdW-DF2": -2.19, "r²SCAN+rVV10": -2.64, "optB88-vdW": -2.19, "RPBE": -0.87, "range": "1.77 eV, 90% of their mean size (0.45 eV without RPBE)", "signs": "agree"}, "formation_energy_eV": {"reaction": "3 CH4(g) + NH3(g) + H2O(g) → CH3C(O)NCH2* + 6 H2(g)", "rev-vdW-DF2": 2.76, "r²SCAN+rVV10": 2.94, "optB88-vdW": 2.64, "RPBE": 4.48, "range": "1.84 eV, 57% of their mean size (0.30 eV without RPBE)", "signs": "agree"}, "desorption": {"about": "Whole, by detailed balance with an ideal gas, assuming that every collision sticks with no barrier, on 15 sites a nm². It may react sooner. The adsorbate's atoms vibrate harmonically on a rigid slab, with imaginary modes and those under 50 cm⁻¹ raised to that, which understates the entropy of what is loosely bound.", "°C": [200, 300, 400], "rev-vdW-DF2_zero_point_change_on_adsorbing_eV": 0.04, "free_energy_of_adsorption_at_10_Pa_eV": {"rev-vdW-DF2": [-0.71, -0.41, -0.12], "r²SCAN+rVV10": [-1.17, -0.87, -0.57], "optB88-vdW": [-0.71, -0.41, -0.11], "RPBE": [0.61, 0.91, 1.2]}, "log10_rate_constant_per_s": {"rev-vdW-DF2": [-3.6, 0.3, 3.0], "r²SCAN+rVV10": [-8.5, -3.7, -0.4], "optB88-vdW": [-3.6, 0.3, 3.0], "RPBE": [10.5, 11.9, 12.9], "range": [19.0, 15.6, 13.3], "range_without_RPBE": [4.9, 4.0, 3.4]}}, "in_rev-vdW-DF2": {"bonded": "C to 1 Ni; N to 2 Ni; O to 1 Ni", "bonds_to_the_slab_Å": {"C1–Ni(s)": [1.95], "N4–Ni(s)": [1.99, 1.99], "O10–Ni(s)": [1.98]}, "own_bonds_Å": {"C1–N4": 1.45, "N4–C5": 1.36, "C5–C6": 1.5, "C5–O10": 1.26}, "bader_charge_e": -0.61, "bader_charges_e": {"C1": 0.18, "N4": -1.12, "C5": 1.26, "C6": 0.02, "O10": -1.11}, "work_function_eV": {"clean": 5.33, "with_it": 4.25}, "d_band_centre_of_the_bonded_atoms_when_clean_eV": -1.46, "moment_of_the_cell_μB": {"clean": 41.45, "with_it": 40.96}, "largest_move_of_a_slab_atom_Å": 0.14, "wavenumbers_cm-1": "58 114 136 149 153 225 274 280 480 540 573 597 617 820 974 1001 1005 1099 1110 1306 1349 1397 1405 1422 1489 2914 2950 2983 3003 3070", "poses_and_their_eV_above_it_on_the_structures_mesh": [["C to 1 Ni; N to 2 Ni; O to 1 Ni", 0.0], ["C to 1 Ni (×2); N to 2 Ni; O to 2 Ni", 0.25]], "structure_Å": "C1 0.00 0.00 1.94; H2 -0.91 -0.33 2.46; H3 0.91 -0.33 2.46; N4 0.00 1.41 1.60; C5 -0.01 2.43 2.49; C6 -0.01 2.14 3.96; H7 -0.04 3.08 4.52; H8 -0.88 1.51 4.22; H9 0.89 1.57 4.23; O10 -0.01 3.63 2.08; Ni(s) -0.01 -0.63 0.10; Ni(s) 1.23 1.58 0.05; Ni(s) -1.24 1.59 0.05; Ni(s) -0.01 3.81 0.11"}, "run_times": ["a search for a fragment's poses with the learned potential PET-MAD (74 atoms): 516 s on 16 vCPUs (Intel Xeon).", "relaxations with a learned potential, and not DFT (74 atoms): 32 s on one shared H100.", "rev-vdW-DF2 relaxation of a slab, 6 runs (64 to 74 atoms): 78 to 593 s each on 16 vCPUs (AMD EPYC, Intel Xeon).", "rev-vdW-DF2 single point on a slab, with a search for lower electronic states, 3 runs (64 to 74 atoms): 145 to 168 s each on 16 vCPUs (AMD EPYC, Intel Xeon).", "r²SCAN+rVV10 single point on a slab, with a search for lower electronic states, 2 runs (64 to 74 atoms): 550 to 834 s each on 16 vCPUs (Intel Xeon).", "optB88-vdW single point on a slab, with a search for lower electronic states, 2 runs (64 to 74 atoms): 158 to 320 s each on 16 vCPUs (AMD EPYC, Intel Xeon).", "RPBE single point on a slab, with a search for lower electronic states, 2 runs (64 to 74 atoms): 193 to 316 s each on 16 vCPUs (Intel Xeon).", "rev-vdW-DF2 force constants of an adsorbate by finite differences in the DFT code, 2 runs (74 atoms): 717 to 2,730 s each on 16 vCPUs (Intel Xeon)."]}